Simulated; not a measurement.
{"formula": "La2PtIn", "space_group": "Cmcm", "property": "relaxed structure and formation energy", "method": {"name": "r²SCAN", "program": "our DFT code", "known_error": "On alloys and other crystals with few anions or none in our tests, it missed measured formation enthalpies by 0.05 eV per atom and volumes by 1.5% on average. Its competing phases and elements may have used any of our builds. Put on one zero, their energies agreed within 0.13 meV per atom in nine of ten, but about one magnetic run in fifty ended in another state."}, "notes": ["A learned potential took the relaxation's first steps, and DFT finished it. No distortion of lower symmetry was looked for, except any that an order of spins or orbitals brings, so the crystal may be unstable against one.", "The values with spin–orbit coupling rest on a further run, with no atom moved. All the others leave it out. In our tests on six compounds, our DFT code and VASP differed by 0.01 eV per atom on average in the coupling's effect on the formation energy.", "The hull is built from a list of measured and predicted phases of these elements, in the same method. Most of those were relaxed by a learned potential and then loosely by DFT, which in a few left the potential's cell as it was.", "In our tests the cohesive energies of 22 transition metals missed by 0.4 eV per atom on average, and a compound carries its elements' errors in proportion.", "The states at the Fermi level are averaged over about 0.1 eV.", "The formation energy is relative to double hcp La, fcc Pt and tetragonal In.", "Our list of phases has no other structure of this formula, so none was compared."], "structure": {"cell": {"a": 4.082, "b": 15.395, "c": 7.512}, "sites": [["La", "8f", 0, 0.1381, 0.0057], ["Pt", "4c", 0, 0.3023, 0.25], ["In", "4c", 0, 0.4972, 0.25]], "relaxed_in": "r²SCAN", "before_relaxation": {"source": "a calculated one from the Alexandria database", "space_group": "Cmcm", "cell": {"a": 4.039, "b": 15.389, "c": 7.613}, "sites": [["La", "8f", 0, 0.1382, 0.0053], ["Pt", "4c", 0, 0.2997, 0.25], ["In", "4c", 0, 0.4975, 0.25]]}}, "values": {"formation_energy_eV_per_atom": -0.926, "energy_above_hull_meV_per_atom": 47, "cohesive_energy_eV_per_atom": 4.91, "band_gap_eV": 0.0, "states_at_fermi_level_per_eV_per_atom": 0.8, "unenhanced_sommerfeld_coefficient_mJ_per_K2_per_mol_of_atoms": 1.89, "density_g_per_cm3": 8.27, "volume_Å3_per_atom": 29.5, "magnetic_order": "none", "formation_energy_with_spin_orbit_eV_per_atom": -0.912, "band_gap_with_spin_orbit_eV": 0.0, "states_at_fermi_level_with_spin_orbit_per_eV_per_atom": 0.8, "dimensions_of_bonding": 3, "is_polar": false, "nearest_neighbours_Å": {"La–Pt": 2.95, "Pt–In": 3.0}, "neighbours": {"La": "3 Pt (2 at 2.95 and 1 at 3.12 Å), 4 In (2 at 3.49 and 2 at 3.50 Å) and 6 La at 3.67 to 4.08 Å", "Pt": "6 La (4 at 2.95 and 2 at 3.12 Å) and 1 In at 3.00 Å", "In": "1 Pt at 3.00 Å and 8 La (4 at 3.49 and 4 at 3.50 Å)"}, "shortest_distances_of_other_pairs_Å": {"In–In": 3.76}, "lowest_mixture_of_other_formulas": [{"formula": "La11Pt4In9", "space_group": "Cmmm", "share_of_atoms": 0.632, "formation_energy_eV_per_atom": -0.903, "structure_is_by_analogy": true}, {"formula": "La12Pt7In", "space_group": "I4/mcm", "share_of_atoms": 0.263, "formation_energy_eV_per_atom": -1.021, "structure_is_by_analogy": true}, {"formula": "LaPt", "space_group": "Cmcm", "share_of_atoms": 0.105, "formation_energy_eV_per_atom": -1.273, "structure_is_from": "the Materials Project"}], "energy_above_that_mixture_meV_per_atom": 47}, "repeats": [{"of": "relaxation and ground state", "report": ["VASP relaxed La₂PtIn again in r²SCAN, from our DFT code's structure but with its own starting spins, with VASP's own PAW files and energies of the elements. Our DFT code's values are in brackets.", "It has space group Cmcm, with a = 4.083 Å (4.082 Å), b = 15.366 Å (15.395 Å), c = 7.518 Å (7.512 Å), and no atom shifted by more than 0.007 Å within the cell.", "Formation energy: −0.932 eV per atom (−0.926).", "Volume: 29.48 Å³ per atom (29.50).", "Gap: 0.00 eV (0.00)."], "run_times": {"this_calculation": ["The learned potential PET-OMat, finite-difference Hessian to precondition DFT's relaxation, 2 runs (8 atoms): 7 to 8 s each on 4 vCPUs (Intel Xeon)."]}}], "notes_on_the_results": {"notes": ["No lower state came from starting with parallel or opposed spins."]}, "run_times": {"relaxation_and_ground_state": ["The learned potential PET-MAD, first guess at the structure, which DFT may not use (8 atoms): 12 s on 4 vCPUs (AMD EPYC).", "Our DFT code, r²SCAN single point, 9 runs (8 atoms): from 11 s (48 k-points, spin-polarised) to 31 s (160 k-points, spin-polarised, light settings) on 4 vCPUs (AMD EPYC), summing to 3.0 min.", "Our DFT code, r²SCAN single point, 3 runs (spin-polarised, light settings): from 12 s (8 atoms, 160 k-points) to 22 s (16 atoms, 96 k-points) on 16 vCPUs (AMD EPYC), summing to 55 s.", "Our DFT code, r²SCAN relaxation (8 atoms, 160 k-points, 5 steps): 11 s on 16 vCPUs (AMD EPYC).", "Our DFT code, r²SCAN single point with band energies (8 atoms, 192 k-points, bands at 208 k-points): 10 s on 16 vCPUs (AMD EPYC).", "Our DFT code, r²SCAN single point with density of states (8 atoms, 80 k-points, 640-point k-mesh for the density of states): 10 s on 4 vCPUs (AMD EPYC).", "Our DFT code, r²SCAN+SOC single point with density of states (8 atoms, 80 k-points, 640-point k-mesh for the density of states): 34 s on 16 vCPUs (AMD EPYC).", "Together these used 43 vCPU-minutes."]}}